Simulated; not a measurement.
{"material": "I4/mcm Fe₂B(001) on Fd-3m YNi₂(100)", "family": "joints between two conductors", "design": {"substrate": "YNi2", "film": "Fe2B", "fit": 1}, "method": "One abrupt interface between two stoichiometric slabs in vacuum, at 0 K, with the film strained to the substrate. Indices are on the axes of each space group's standard setting. Each crystal was relaxed beforehand in r²SCAN+rVV10 in VASP. The learned potential PET-MAD ranked its faces and endings, and with D3 chose the arrangement, and but for magnetic metals and some other magnets set the film's thinning and inner displacements and each slab's far face, which DFT holds as they are. r²SCAN+rVV10 in our DFT code (PAW, 480 eV, dipole correction) relaxed up to 6 Å on each side of the interface, and the same atoms of each slab alone, for up to three pairs of endings. The values are those of the pair with the highest work of separation less the cost of its two cuts, which is the potential's less what the bare slabs gain in DFT.", "check_against_measurements": {"summary": "The works were compared with published values for 30 pairs. The 6 pairs of solid elements, whose values rest on estimated surface energies, were 0.27 J/m² off (root mean square), but the 24 of a metal on a carbide, nitride or boride, mostly measured as liquid drops and then raised by 28% (the median by which the solid metals' calculated surface energies exceed their liquids' measured surface tensions), were 1.3 J/m² too high on average, and their differences hardly beat predicting none (1.15 against 1.26 J/m²). The work functions of 41 faces, nearly all of elements, were 0.31 eV off, and 0.11 eV too low on average. Works between other compounds, and the distance, are unchecked. About a fifth of the library was added after this comparison: most of its magnets, ordered alloys and semimetals, every crystal of over 24 atoms, and those with Pr, Nd or a noble gas.", "properties": {"work of separation": {"bar": "missed, with an error in a change of 1.18 J/m², against a bar of 0.45 and 1.44 for predicting no change", "least_change_taken_as_resolved": "1.45 J/m²"}, "contact potential": {"bar": "missed, with an error in a change of 0.41 eV, against a bar of 0.30 and 0.82 for predicting no change", "least_change_taken_as_resolved": "0.45 eV"}}}, "warnings": ["Nothing tests how far the two crystals would react in time, or whether this interface could be grown. Other faces, endings or oxygen contents can give very different values."], "substrate": {"formula": "YNi2", "space_group": "Fd-3m", "lattice_lengths_A": [7.101, 7.101, 7.101], "face": "(100)", "cells_in_the_ending": 1, "outer_planes_before_relaxing": "Ni₂, Y at 0.9 Å, Ni₂ at 1.8 Å, Y at 2.7 Å", "on_the_relaxed_bare_face": "each element's outermost atom lies at a depth of 0.0 Å for Ni and 0.3 Å for Y", "bare_work_function_eV": 3.99}, "film": {"formula": "Fe2B", "space_group": "I4/mcm", "lattice_lengths_A": [5.081, 5.081, 4.226], "face": "(001)", "cells_in_the_ending": 1, "outer_planes_before_relaxing": "B₂, Fe₄ at 1.1 Å, B₂ at 2.1 Å", "on_the_relaxed_bare_face": "each element's outermost atom lies at a depth of 0.0 Å for B and 0.7 Å for Fe", "note": "The lattice lengths are the unstrained crystal's, and the bare levels the strained film's.", "bare_work_function_eV": 5.42}, "fit": "1 cell of Fe₂B(001) on 1 of YNi₂(100), with [100] along [011], in 25.2 Å² and 57 atoms; the film is strained by −1.2% and −1.2% in the plane and +1.3% along its normal", "values": {"work_of_separation_J_per_m2": 4.34, "shortest_distance_across_A": 1.97, "contact_potential_eV": 1.43}, "standard_errors": {}, "definitions": {"work_of_separation_J_per_m2": "The energy to part the interface into two relaxed slabs, with the film still strained.", "shortest_distance_across_A": "The shortest distance between an atom of the substrate and one of the film.", "contact_potential_eV": "The film's work function less the substrate's, on the bare faces that join."}, "search": ["the learned potential PET-MAD, with D3's dispersion, relaxed 48 placings of 6 pairs of endings, and has a work of separation of 5.37 J/m² for this one", "YNi₂ ends, before relaxing and in one cell of its face, in Ni₂, Y at 0.9 Å, Ni₂ at 1.8 Å, Y at 2.7 Å", "Fe₂B ends, before relaxing and in one cell of its face, in B₂, Fe₄ at 1.1 Å, B₂ at 2.1 Å", "the potential has no spin, and was given Cr in place of Fe", "in the search, ferromagnetic Fe₂B kept its bulk's structure throughout"], "other_endings": ["in the same DFT with Fe₂B ending in B, Fe₄ at 1.1 Å, B₂ at 2.1 Å (the cut goes through a plane of B₂, and leaves it partly filled, with B), which ranks 0.88 J/m² behind: contact potential +1.32 eV and work of separation 3.82 J/m², with a bare work function of 5.31 eV for Fe₂B and B–Ni nearest across (its joined cell's furthest atom, of Y, moved 0.25 Å)", "in the same DFT with Fe₂B ending in Fe₄, B₂ at 1.1 Å, Fe₄ at 2.1 Å, which ranks 1.28 J/m² behind: contact potential +0.85 eV and work of separation 3.83 J/m², with a bare work function of 4.85 eV for Fe₂B and Fe–Ni nearest across (its joined cell's furthest atom, of Fe, moved 0.19 Å)"], "bonding": "shortest distance across 1.97 Å (B–Ni, the film's atom first); contacts within 1.17 times their covalent radii and 0.7 Å of both atoms' shortest: B–Ni 15.9 per nm² at 1.97–2.23 Å, Fe–Ni 15.9 per nm² at 2.37–2.74 Å, B–Y 4.0 per nm² at 2.57 Å, Fe–Y 7.9 per nm² at 2.96–3.05 Å", "structure": {"cell_A": [[5.021, 0.0, 0.0], [0.0, 5.021, 0.0], [0.0, 0.0, 38.4]], "symbols": "Y Ni Ni Y Ni Ni Y Ni Ni Y Ni Ni Y Ni Ni Y Ni Ni Y Ni Ni Fe Fe Fe Fe B B Fe Fe Fe Fe B B Fe Fe Fe Fe B B Fe Fe Fe Fe B B Fe Fe Fe Fe B B Fe Fe Fe Fe B B", "substrate_atoms": 21, "positions_from_the_learned_potential_A": [[0.01, 2.5, 7.02], [2.51, 1.23, 8.06], [2.51, 3.78, 8.06], [0.0, 5.01, 8.91], [1.23, 2.51, 9.69], [3.79, 2.51, 9.7], [2.51, 0.0, 10.65], [0.0, 3.76, 11.5], [0.0, 1.26, 11.5], [2.51, 2.51, 12.38], [3.77, -0.0, 13.27], [1.26, -0.0, 13.27], [0.0, 2.51, 14.18], [2.53, 1.25, 15.03], [2.51, 3.78, 15.02], [0.05, 5.01, 15.95], [1.23, 2.5, 16.74], [3.73, 2.55, 16.73], [2.63, 4.91, 17.87], [0.12, 3.74, 18.59], [4.75, 1.35, 18.49], [4.34, 1.23, 31.38], [2.66, 4.57, 31.38], [0.15, 3.74, 31.38], [1.83, 2.06, 31.38], [3.5, 2.9, 30.31], [0.99, 0.39, 30.31], [1.83, 3.74, 29.24], [0.15, 2.06, 29.24], [2.66, 1.23, 29.24], [4.34, 4.57, 29.24], [0.99, 0.39, 28.17], [3.5, 2.9, 28.17], [4.34, 1.23, 27.1], [2.66, 4.57, 27.1], [0.15, 3.74, 27.1], [1.83, 2.06, 27.1], [3.5, 2.9, 26.03], [0.99, 0.39, 26.03], [1.83, 3.74, 24.96], [0.15, 2.06, 24.96], [2.66, 1.23, 24.96], [4.34, 4.57, 24.96], [0.99, 0.39, 23.89], [3.5, 2.9, 23.89], [4.34, 1.23, 22.82], [2.66, 4.57, 22.82], [0.15, 3.74, 22.82], [1.83, 2.06, 22.82], [3.5, 2.9, 21.75], [0.99, 0.39, 21.75], [1.83, 3.74, 20.68], [0.15, 2.06, 20.68], [2.66, 1.23, 20.68], [4.34, 4.57, 20.68], [0.99, 0.39, 19.61], [3.5, 2.9, 19.61]], "relaxed_positions_A": [[0.01, 2.5, 7.02], [2.51, 1.23, 8.06], [2.51, 3.78, 8.06], [0.0, 5.01, 8.91], [1.23, 2.51, 9.69], [3.79, 2.51, 9.7], [2.51, 0.0, 10.65], [0.0, 3.76, 11.5], [0.0, 1.26, 11.5], [2.51, 2.51, 12.38], [3.77, 0.0, 13.27], [1.26, 0.0, 13.27], [-0.01, 2.52, 14.18], [2.53, 1.26, 15.05], [2.51, 3.79, 15.05], [0.04, 5.04, 15.95], [1.23, 2.52, 16.75], [3.72, 2.57, 16.78], [2.61, 5.01, 17.93], [0.11, 3.77, 18.57], [4.9, 1.36, 18.5], [4.33, 1.21, 31.34], [2.65, 4.55, 31.34], [0.14, 3.72, 31.34], [1.82, 2.04, 31.34], [3.49, 2.88, 30.27], [0.98, 0.37, 30.27], [1.82, 3.72, 29.2], [0.14, 2.04, 29.2], [2.65, 1.21, 29.2], [4.33, 4.55, 29.2], [0.98, 0.37, 28.13], [3.49, 2.88, 28.13], [4.33, 1.21, 27.06], [2.65, 4.55, 27.06], [0.14, 3.72, 27.06], [1.82, 2.04, 27.06], [3.49, 2.88, 25.99], [0.98, 0.37, 25.99], [1.82, 3.72, 24.92], [0.14, 2.04, 24.92], [2.65, 1.21, 24.92], [4.33, 4.55, 24.92], [0.98, 0.37, 23.9], [3.49, 2.88, 23.83], [4.33, 1.18, 22.79], [2.63, 4.56, 22.77], [0.16, 3.72, 22.79], [1.82, 2.01, 22.78], [3.5, 2.87, 21.79], [0.98, 0.35, 21.67], [1.9, 3.7, 20.59], [0.17, 2.09, 20.74], [2.61, 1.29, 20.58], [4.24, 4.56, 20.68], [0.9, 0.31, 19.82], [3.6, 2.83, 19.56]], "largest_force_eV_per_A": 0.043}, "run_times": ["structure search with the learned potential PET-MAD and D3 (57 atoms): 176 s on 16 vCPUs (AMD EPYC).", "r²SCAN+rVV10 relaxation of a slab in our DFT code, 7 runs (21 to 57 atoms): 63 to 1,170 s each on 16 vCPUs (AMD EPYC, Intel Xeon).", "r²SCAN+rVV10 single point of a slab in our DFT code, 7 runs (21 to 57 atoms): 15 to 272 s each on 16 vCPUs (AMD EPYC, Intel Xeon)."]}